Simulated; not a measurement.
{"formula": "Co2SbAs", "space_group": "Pmmn", "property": "magnetic moments under pressure", "method": {"name": "r²SCAN, from cells of slightly less and more volume with the shape and atoms relaxed, at 0 K", "program": "dft", "known_error": "In our tests of r²SCAN on three strongly magnetic metals, the net moment's fall with pressure was within 12% of the measured one in two of them, but three times too small in YFe₂, and in 29 crystals whose d ln m/d ln V was 1 or more, another meta-GGA found no magnetic order in half, and typically differed by a factor of two in the rest."}, "notes": ["The values leave out spin–orbit coupling.", "The remaining notes are on the crystal's structure and ground state.", "r²SCAN puts the magnetic metals Cr, Fe and Co too low in energy beside many of their compounds, so one that has been made can seem unstable, most of all where that element is among its competing phases."], "caution": "The crystal's structure or ground state is in some doubt; see the notes after the results.", "values": {"log_moment_slope_with_log_volume": 9.84, "hydrostatic_bulk_modulus_GPa": 124}, "structure": {"origin_choice": 2, "cell": {"a": 3.708, "b": 5.106, "c": 6.367}, "sites": [["Co", "4e", 0.25, 0.0055, 0.2238], ["Sb", "2a", 0.25, 0.25, 0.5844], ["As", "2b", 0.25, 0.75, 0.9148]], "relaxed_in": "r²SCAN", "starting_structure": "a calculated one from the Open Quantum Materials Database"}, "ground_state": {"method": "r²SCAN", "program": "dft", "energy_above_hull_meV_per_atom": 64, "magnetic_order": "antiferromagnetic"}, "notes_on_the_results": {"notes": ["With 2% less and more volume (steps of 0.02 in ln V), and the shape and atoms relaxed, in the same magnetic order, the pressure changes by +2.65 and −2.33 GPa, which is a bulk modulus of 124 GPa. Each 1% of volume changes a by 0.36%, b by 0.27% and c by 0.37%.", "The integral of the spin density's size, which is 0.38 μB per atom, changes by −20.53% when squeezed and by +18.84% when stretched, so d ln m/d ln V is 9.84.", "The remaining notes are on the crystal's structure and ground state.", "Learned potentials relaxed some other structures of this formula and put them higher, and DFT didn't calculate them, so one may still be lower.", "DFT often gives a metal weak moments that the real one lacks, so this one's may not be real.", "In its magnetic order, a distortion strains the crystal by up to 0.2%, which is averaged out in the structure that is given."]}, "run_times": {"this_property": ["r²SCAN relaxation in a fixed cell, 8 runs (16 atoms, 360 k-points, spin-polarised): from 42 s (2 steps) to 90 s (4 steps) on 16 vCPUs (AMD EPYC), summing to 7.9 min."]}}